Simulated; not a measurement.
{"formula": "YbAlB4", "space_group": "Cmmm", "property": "electric field gradients and quadrupole couplings", "method": {"name": "r²SCAN", "program": "dft", "known_error": "In our tests on 74 crystals, 83 quadrupole couplings of various elements lay typically 10% from the measured ones, and within 25% four times in five, though small ones can be far off."}, "notes": ["The gradients are for atoms at rest. Vzz is the tensor's principal value of largest size. A coupling is the size of eQVzz/h, for the isotope's tabulated quadrupole moment Q (Stone, IAEA, INDC(NDS)-0833, 2021). A site's number counts its element's sites in the structure's order.", "Spin–orbit coupling is left out, which can move the gradients at and beside Yb. In our tests it moved some heavy elements' by next to nothing, and Bi's in Bi₂Se₃ by over half.", "The remaining notes are on the crystal's structure and ground state.", "r²SCAN binds trivalent Yb too weakly, by about 0.6 eV for each Yb atom beyond its usual error, and divalent YbCl₂ by 0.4, in our tests against measurement. It also puts Yb's filled 4f levels too high, which narrows the gap of a compound of divalent Yb or closes it."], "caution": "Some of these results are doubtful; see the notes after them.", "structure": {"cell": {"a": 7.324, "b": 9.351, "c": 3.469}, "sites": [["Yb", "4i", 0, 0.1994, 0], ["Al", "4g", 0.3175, 0, 0], ["B", "4h", 0.1201, 0, 0.5], ["B", "4j", 0, 0.4075, 0.5], ["B", "8q", 0.2226, 0.3401, 0.5]], "relaxed_in": "r²SCAN", "starting_structure": "a calculated one from the Materials Project"}, "values": {"sites": {"Yb": {"Vzz_1e21_V_per_m2": null}, "Al": {"Vzz_1e21_V_per_m2": 0.51, "asymmetry": 0.67, "Vzz_axis": "along c", "isotope": "27Al", "quadrupole_coupling_size_MHz": 1.82, "highest_NQR_line_MHz": 0.508}, "B1": {"Vzz_1e21_V_per_m2": -0.74, "asymmetry": 0.99, "isotope": "11B", "quadrupole_coupling_size_MHz": 0.725, "highest_NQR_line_MHz": 0.417}, "B2": {"Vzz_1e21_V_per_m2": 1.6, "asymmetry": 0.11, "isotope": "11B", "quadrupole_coupling_size_MHz": 1.57, "highest_NQR_line_MHz": 0.788}, "B3": {"Vzz_1e21_V_per_m2": 1.07, "asymmetry": 0.85, "isotope": "11B", "quadrupole_coupling_size_MHz": 1.05, "highest_NQR_line_MHz": 0.586}}}, "ground_state": {"method": "r²SCAN", "program": "dft", "energy_above_hull_meV_per_atom": 0, "magnetic_order": "none"}, "notes_on_the_results": {"notes": ["In 10²¹ V/m², Vzz comes out as +1.35 (asymmetry 0.65) at Yb. That isn't given as a value, since the f shell may be partly filled, and this calculation can't be relied on for which of its orbitals are filled.", "By Löwdin's projections, Al's p orbital along the axis of Vzz holds 0.45 electrons, and the two across it 0.56 each on average. These counts move charge from anions to cations, so they compare only between sites with like neighbours, and to about 0.03 electron. In our tests an imbalance of under 0.2 electron followed the gradient poorly.", "At B1, B2 and B3, a coarser mesh of k-points may change the gradient by up to a quarter, or by 0.04 × 10²¹ V/m² where it is small.", "Where the asymmetry is near 1, Vzz's sign and axis say little.", "The remaining notes are on the crystal's structure and ground state.", "Spin–orbit coupling takes the ground state's density of states at the Fermi level from 0.31 to 0.46 per eV per atom."]}, "run_times": {"this_property": ["r²SCAN single point with electric field gradients (12 atoms, 1,620 k-points): 16 s on 16 vCPUs (AMD EPYC).", "r²SCAN single point with electric field gradients (12 atoms, 686 k-points): 28 s on 4 vCPUs (AMD EPYC).", "r²SCAN single point (12 atoms, 686 k-points): 31 s on 4 vCPUs (AMD EPYC).", "Together these used 8.2 vCPU-minutes."]}}